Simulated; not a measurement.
{"formula": "YCoIrGe2", "space_group": "I-4m2", "property": "magnetic moments under pressure", "method": {"name": "r²SCAN, from cells of slightly less and more volume with the shape and atoms relaxed, at 0 K", "program": "dft", "known_error": "In our tests of r²SCAN on three strongly magnetic metals, the net moment's fall with pressure was within 12% of the measured one in two of them, but three times too small in YFe₂, and in 29 crystals whose d ln m/d ln V was 1 or more, another meta-GGA found no magnetic order in half, and typically differed by a factor of two in the rest."}, "notes": ["The values leave out spin–orbit coupling.", "The remaining notes are on the crystal's structure and ground state.", "r²SCAN puts the magnetic metals Cr, Fe and Co too low in energy beside many of their compounds, so one that has been made can seem unstable, most of all where that element is among its competing phases."], "caution": "The crystal's structure or ground state is in some doubt; see the notes after the results.", "values": {"log_moment_slope_with_log_volume": 8.66, "hydrostatic_bulk_modulus_GPa": 136}, "structure": {"cell": {"a": 4.042, "c": 10.228}, "sites": [["Y", "2a", 0, 0, 0], ["Co", "2c", 0, 0.5, 0.25], ["Ir", "2d", 0, 0.5, 0.75], ["Ge", "4e", 0, 0, 0.3767]], "relaxed_in": "r²SCAN", "starting_structure": "a calculated one from the Alexandria database"}, "ground_state": {"method": "r²SCAN", "program": "dft", "energy_above_hull_meV_per_atom": 23, "magnetic_order": "antiferromagnetic"}, "notes_on_the_results": {"notes": ["With 2% less and more volume (steps of 0.02 in ln V), and the shape and atoms relaxed, in the same magnetic order, the pressure changes by +2.86 and −2.60 GPa, which is a bulk modulus of 136 GPa. Each 1% of volume changes a by 0.37% and c by 0.27%.", "The integral of the spin density's size, which is 0.20 μB per atom, changes by −19.00% when squeezed and by +15.64% when stretched, so d ln m/d ln V is 8.66.", "The remaining notes are on the crystal's structure and ground state.", "Only some starts reach its moments, and DFT often gives such a metal moments that the real one lacks, so this one's may not be real."]}, "run_times": {"this_property": ["r²SCAN relaxation in a fixed cell, 8 runs (10 atoms, 576 k-points, spin-polarised): from 46 s (1 step) to 79 s (4 steps) on 16 vCPUs (AMD EPYC), summing to 8.0 min."]}}